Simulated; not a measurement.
{"formula": "Cs2NpF8", "space_group": "I4/mmm", "property": "magnetic ground state among collinear orders", "method": {"name": "r²SCAN+U (U = 1 eV on Np)", "program": "dft", "known_error": "Our tests don't give its error for the magnetic order of a compound of Np or Pu, and it can choose the wrong order, or give one to a crystal that really has none."}, "notes": ["The moments are spins alone, and a site's is that within a sphere whose radius is about 0.4 of its atom's shortest bond.", "The values with spin–orbit coupling rest on a further run, with no atom moved and the spins started along c. All the others leave it out. A small change in an actinide's spin doesn't show that the coupling matters little.", "The moments on neptunium are the spins alone, without the orbital moment, which opposes the spin and is usually as large or larger. The real moments on neptunium, and their order, may be quite different, or they may vanish.", "With spin–orbit coupling a gap in r²SCAN+U is usually too narrow, so it needn't be nearer the real one than the gap without."], "caution": "Some of these results are doubtful; see the notes after them.", "values": {"magnetic_order": "ferromagnetic", "kind_of_order_is_decided_in_this_method": false, "net_moment_μB_per_formula_unit": 1.0, "magnetisation_T": 0.042, "site_moments_μB": {"Np": 0.96}, "with_spin_orbit": {"sizes_of_spin_moments_μB": {"Np": 0.86}, "net_spin_moment_μB_per_formula_unit": 0.9}, "without_it_on_the_same_k_points": {"sizes_of_spin_moments_μB": {"Np": 0.96}, "net_spin_moment_μB_per_formula_unit": 1.0}, "list_of_orders": [{"order": "spins opposed in none of the Np–Np pairs at 7.06 Å and all at 7.49 Å", "energy_meV_per_magnetic_atom": -0.1}, {"order": "parallel spins", "energy_meV_per_magnetic_atom": 0}, {"order": "spins opposed in half of the Np–Np pairs at 7.06 Å and half at 7.49 Å", "energy_meV_per_magnetic_atom": 0.0}, {"order": "spins opposed in all of the Np–Np pairs at 7.06 Å and half at 7.49 Å", "energy_meV_per_magnetic_atom": 0.1}]}, "structure": {"cell": {"a": 7.063, "c": 11.176}, "sites": [["Cs", "4d", 0, 0.5, 0.25], ["Np", "2a", 0, 0, 0], ["F", "16m", 0.1733, 0.1733, 0.1091]], "relaxed_in": "r²SCAN+U (U = 1 eV on Np)", "starting_structure": "a guess, made by putting other elements into another crystal's structure, and relaxing or resizing it with learned potentials"}, "ground_state": {"method": "r²SCAN+U", "program": "dft", "energy_above_hull_meV_per_atom": 0}, "notes_on_the_results": {"notes": ["By their coarse meshes of k-points, the list's energies can be several meV off.", "The magnetic order is undecided, since the lowest states are too close to rank with confidence. One of them has opposed spins and no net moment, and the values are for another. The spins lie 7.1 Å or more apart and hardly couple, so they would be paramagnetic at all but the lowest temperatures.", "This is the lowest state found from five collinear starts. The list's distances and energies, per Np, are from rougher runs with fewer k-points, on the structure relaxed from parallel spins. With the full k-points, and relaxed only where that promised a gain, the best other state lies within 0.1 meV per Np of it. The gap depends on the order: in r²SCAN+U and on the same k-points, another state, with opposed spins and no net moment, has a gap that is 0.07 eV wider. The list leaves out the state without moments, which lies at +849.", "The electrons with a U may settle in several states, and this is the lowest that a search found in this cell."]}}